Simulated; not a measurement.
{"formula": "ZnO", "space_group": "P3m1", "property": "relaxed structure and formation energy", "method": {"name": "r²SCAN", "program": "dft", "known_error": "On oxides and halides in our tests, it missed measured formation enthalpies by 0.07 eV per atom and volumes by 1% on average. Its competing phases and elements may have used any of our builds. Put on one zero, their energies agreed within 0.13 meV per atom in nine of ten, but about one magnetic run in fifty ended in another state."}, "notes": ["A learned potential took the relaxation's first steps, and DFT finished it. No distortion of lower symmetry was looked for, except any that an order of spins or orbitals brings, so the crystal may be unstable against one.", "The hull is built from a list of measured and predicted phases of these elements, in the same method. Most of those were relaxed by a learned potential and then loosely by DFT, which in a few left the potential's cell as it was.", "A label such as Zn1 counts that element's sites, in the structure's order.", "The formation energy is relative to hcp Zn and O₂ molecules.", "The gap of an oxide of Zn, Cd, In or tetravalent Sn in r²SCAN is often half the real one."], "structure": {"cell": {"a": 3.225, "c": 13.102}, "sites": [["Zn", "1a", 0, 0, 0], ["Zn", "1a", 0, 0, 0.3995], ["Zn", "1b", "1/3", "2/3", 0.1998], ["Zn", "1b", "1/3", "2/3", 0.5996], ["Zn", "1c", "2/3", "1/3", 0.7998], ["O", "1a", 0, 0, 0.2491], ["O", "1a", 0, 0, 0.8492], ["O", "1b", "1/3", "2/3", 0.0494], ["O", "1b", "1/3", "2/3", 0.4488], ["O", "1c", "2/3", "1/3", 0.649]], "relaxed_in": "r²SCAN", "before_relaxation": {"source": "a calculated one from the Open Quantum Materials Database", "space_group": "P3m1", "cell": {"a": 3.251, "c": 13.208}, "sites": [["Zn", "1a", 0, 0, 0], ["Zn", "1a", 0, 0, 0.3993], ["Zn", "1b", "1/3", "2/3", 0.1997], ["Zn", "1b", "1/3", "2/3", 0.5994], ["Zn", "1c", "2/3", "1/3", 0.7997], ["O", "1a", 0, 0, 0.2487], ["O", "1a", 0, 0, 0.8491], ["O", "1b", "1/3", "2/3", 0.0492], ["O", "1b", "1/3", "2/3", 0.4485], ["O", "1c", "2/3", "1/3", 0.6488]]}}, "values": {"formation_energy_eV_per_atom": -1.631, "energy_above_hull_meV_per_atom": 6, "cohesive_energy_eV_per_atom": 3.79, "band_gap_eV": 1.16, "gap_is_direct": true, "least_direct_gap_eV": 1.16, "density_g_per_cm3": 5.73, "volume_Å3_per_atom": 11.8, "magnetic_order": "none", "dimensions_of_bonding": 3, "is_polar": true, "nearest_neighbours_Å": {"Zn–O": 1.97}, "neighbours": {"Zn1, Zn2, Zn3, Zn4 and Zn5": "4 O at 1.97 to 1.98 Å [ZnO₄ tetrahedron]", "O1, O2, O3, O4 and O5": "4 Zn at 1.97 to 1.98 Å"}, "shortest_distances_of_other_pairs_Å": {"Zn–Zn": 3.21}, "lowest_mixture_of_other_formulas": [{"formula": "ZnO2", "space_group": "Pa-3", "share_of_atoms": 0.75, "formation_energy_eV_per_atom": -0.887, "structure_is_from": "the Materials Project"}, {"formula": "Zn", "share_of_atoms": 0.25}], "energy_above_that_mixture_meV_per_atom": -965}, "measured": ["Measured on ZnO (hexagonal): band gap 3.3 eV (4 K, direct).", "Measured on ZnO (wurtzite, P63mc): band gap 3.2 eV.", "Measured on ZnO (wurtzite, P63mc): band gap 3.4 eV (300 K).", "Measured on ZnO (P63mc): band gap 3.44 eV.", "Measured on ZnO (P63mc): band gap 3.2 eV (bulk).", "Measured on ZnO (wurtzite, P63mc): cohesive energy 3.76 eV per atom.", "Measured on ZnO (P63mc): cohesive energy 3.8 eV per atom (heat of atomization, solid oxide).", "Measured on ZnO (P63mc): cohesive energy 174 kcal/mol.", "Measured on ZnO (zincite, P63mc): density 5.67 g/cm³.", "Measured on ZnO (zincite, P63mc): density 5.61 g/cm³.", "Measured on ZnO (zincite, P63mc): density 5.675 g/cm³ (298 K, theoretical, from X-ray diffraction).", "Measured on ZnO (zincite, P63mc): formation enthalpy -348.28 kJ/mol (298 K).", "Measured on ZnO (zincite, P63mc): formation enthalpy -348.28 kJ/mol, or -1.8048 eV/atom (298 K).", "Measured on ZnO (P63mc): formation enthalpy -350.6 kJ/mol (298 K, Kubaschewski thermochemical tables).", "Measured on ZnO (P63mc): volume 11.90 Å³/atom (298 K, diffraction).", "Measured on ZnO (P63mc): volume 11.90 Å³/atom (293 K, diffraction).", "Measured on ZnO (P63mc): volume 11.80 Å³/atom (diffraction)."], "notes_on_the_results": {"notes": ["Through its 4 O, each Zn shares corners with 12 Zn (Zn–O–Zn 109 to 110°).", "The crystal lies 6 meV per atom above another structure of this formula, a measured one (COD 2300450) in space group P6_3mc. That structure has a formation energy of −1.636 eV per atom and 11.8 Å³ per atom, and is listed with 4 atoms in its primitive cell. On its own mesh of k-points, that structure's gap is 1.2 eV in r²SCAN.", "No moments survive from a start with parallel spins.", "The band gap is direct, at Γ."]}, "run_times": {"relaxation_and_ground_state": ["The learned potential PET-MAD, first guess at the structure, which DFT may not use (10 atoms): 12 s on 4 vCPUs (AMD EPYC).", "r²SCAN single point, 2 runs (10 atoms): 12 s (98 k-points, spin-polarised) and 13 s (432 k-points) on 4 vCPUs (AMD EPYC).", "r²SCAN relaxation (10 atoms, 98 k-points, 4 steps): 9 s on 4 vCPUs (AMD EPYC).", "r²SCAN single point with band energies, 2 runs (10 atoms, 98 k-points): 9 s (bands at 4 k-points) and 17 s (bands at 95 k-points) on 4 vCPUs (AMD EPYC).", "Together these used 4.8 vCPU-minutes."]}}